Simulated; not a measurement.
{"formula": "KAgZnCl5", "space_group": "C2/c", "property": "relaxed structure and formation energy", "method": {"name": "r²SCAN+rVV10", "program": "dft"}, "notes": ["A learned potential took the relaxation's first steps, and DFT finished it. No distortion of lower symmetry was looked for, except any that an order of spins or orbitals brings, so the crystal may be unstable against one.", "The hull is built from a list of measured and predicted phases of these elements, in the same method. Most of those were relaxed by a learned potential and then loosely by DFT, which in a few left the potential's cell as it was.", "In our tests the cohesive energies of 22 transition metals missed by 0.4 eV per atom on average, and a compound carries its elements' errors in proportion.", "A label such as Cl1 counts that element's sites, in the structure's order.", "The formation energy is relative to bcc K, fcc Ag, hcp Zn and Cl₂ molecules.", "Our list of phases has no other structure of this formula, so none was compared.", "r²SCAN+rVV10 can choose the wrong magnetic order, or give one to a crystal that really has none."], "caution": "Some of these results are doubtful; see the notes after them.", "structure": {"cell": {"a": 8.35, "b": 11.867, "c": 9.012, "beta": 112.25}, "sites": [["K", "4e", 0, 0.3372, 0.25], ["Ag", "4a", 0, 0, 0], ["Zn", "4e", 0, 0.6756, 0.25], ["Cl", "4e", 0, 0.0699, 0.25], ["Cl", "8f", 0.1129, 0.2238, 0.6051], ["Cl", "8f", 0.1863, 0.4436, 0.9394]], "relaxed_in": "r²SCAN+rVV10", "before_relaxation": {"source": "a calculated one from the Alexandria database", "space_group": "C2/c", "cell": {"a": 8.459, "b": 12.473, "c": 9.456, "beta": 113.49}, "sites": [["K", "4e", 0, 0.3188, 0.25], ["Ag", "4a", 0, 0, 0], ["Zn", "4e", 0, 0.668, 0.25], ["Cl", "4e", 0, 0.056, 0.25], ["Cl", "8f", 0.0998, 0.2366, 0.6022], ["Cl", "8f", 0.1879, 0.4585, 0.9211]]}}, "values": {"formation_energy_eV_per_atom": -1.33, "energy_above_hull_meV_per_atom": 32, "cohesive_energy_eV_per_atom": 2.87, "band_gap_eV": 0.2, "gap_is_direct": false, "least_direct_gap_eV": 0.32, "density_g_per_cm3": 3.13, "volume_Å3_per_atom": 25.83, "magnetic_order": "antiferromagnetic", "kind_of_order_is_decided_in_this_method": true, "net_moment_μB_per_formula_unit": 0.0, "dimensions_of_bonding": 3, "is_polar": false, "nearest_neighbours_Å": {"Zn–Cl": 2.23, "Ag–Cl": 2.4, "K–Cl": 3.08}, "neighbours": {"K": "9 Cl (7 at 3.08 to 3.26 and 2 at 3.89 Å)", "Ag": "6 Cl (2 at 2.40, 2 at 2.55 and 2 at 2.86 Å) [AgCl₆ octahedron, uneven bonds, angles 83 to 97°]", "Zn": "4 Cl (2 at 2.23 and 2 at 2.31 Å) [ZnCl₄ tetrahedron, angles 102 to 117°]", "Cl1": "2 Ag at 2.40 Å (140° apart) and 1 K at 3.17 Å", "Cl2": "1 Zn at 2.23 Å, 1 Ag at 2.86 Å and 2 K at 3.08 and 3.26 Å", "Cl3": "1 Zn at 2.31 Å, 1 Ag at 2.55 Å (Zn–Cl–Ag 132°) and 2 K at 3.18 and 3.89 Å"}, "lowest_mixture_of_other_formulas": [{"formula": "KAgCl3", "space_group": "Pnma", "share_of_atoms": 0.625, "formation_energy_eV_per_atom": -1.326, "structure_is_from": "Alexandria"}, {"formula": "ZnCl2", "space_group": "P4_2/nmc", "share_of_atoms": 0.375, "formation_energy_eV_per_atom": -1.424, "structure_is_from": "the Materials Project"}], "energy_above_that_mixture_meV_per_atom": 32}, "notes_on_the_results": {"notes": ["Through its 6 Cl, Ag shares corners with 2 Ag (Ag–Cl–Ag 140°) and 4 Zn. Through its 4 Cl, Zn shares corners with 4 Ag. That count leaves out K.", "The band gap is indirect, from the zone-boundary point k = (0.5, 0.5, −0.5) to the zone-boundary point k = (0, 0, 0.5). The least direct gap lies at the zone-boundary point k = (0.5, 0.5, −0.5). Here k is in the reciprocal axes of the conventional cell.", "In r²SCAN+rVV10, a gap as narrow as this crystal's is often half the real one, or less."], "on_the_method": {"known_error": "On compounds with a large volume per atom in our tests, it missed measured formation enthalpies by 0.06 eV per atom and volumes by 1.7% on average. Its competing phases and elements may have used any of our builds. Put on one zero, their energies agreed within 0.13 meV per atom in nine of ten, but about one magnetic run in fifty ended in another state."}}, "run_times": {"relaxation_and_ground_state": ["The learned potential PET-MAD, first guess at the structure, which DFT may not use (16 atoms): 14 s on 4 vCPUs (AMD EPYC).", "r²SCAN+rVV10 single point (16 atoms, 24 k-points, spin-polarised): 11 s on 4 vCPUs (AMD EPYC).", "r²SCAN+rVV10 single point, 11 runs: from 8 s (16 atoms, 84 k-points, light settings) to 42 s (16 atoms, 100 k-points, spin-polarised) on 16 vCPUs, summing to 4.2 min.", "r²SCAN+rVV10 relaxation, 2 runs (16 atoms): 10 s (100 k-points, 4 steps) and 13 s (48 k-points, 8 steps) on 16 vCPUs (AMD EPYC).", "r²SCAN+rVV10 single point with band energies, 2 runs (16 atoms, 100 k-points, spin-polarised): 38 s (bands at 198 k-points) and 55 s (bands at 68 k-points) on 16 vCPUs.", "Together these used 1.7 vCPU-hours."]}}